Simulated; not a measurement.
{"formula": "GaAlN2", "space_group": "P3m1", "property": "point defect", "of": {"defect": "Si on Al's site"}, "method": {"name": "DD-RSH-CAM supercell at one k-point, with the atoms held where r²SCAN left them after a search in PBEsol, and corrected for its size", "program": "VASP 6.6.1, with our DFT code for the band gap and the permittivities, and pydefect 0.10.1 for the correction", "known_error": "Seventeen donors' levels were 0.19 eV from measured ones on average, but the six deeper than 0.1 eV were 0.4 off and the worst 1.7."}, "notes": ["Charges from +1 to −1 were calculated, in a supercell of 64 atoms whose images lie 9.8 Å apart. There, at one mean-value k-point, away from Γ, VASP relaxed ten defect structures with PBEsol, and then, with r²SCAN, the best at each charge that the defect held. A relaxation stops, often at its first step in the second functional, once it is predicted to gain under 4 meV more in the first or 8 meV in the second, and that gain is counted. One that runs out of steps may have up to 50 meV left. The size correction (after Kumagai and Oba) uses a static permittivity of 8.6 to 9.7 by axis.", "Only the nearest neighbours are listed, so longer bonds may be left out.", "A shallow level's depth isn't the hybrid's own, since the model takes its mass and permittivity from the study in r²SCAN.", "The remaining notes are on the crystal's structure and ground state.", "The gap in r²SCAN is typically 20 to 30% too narrow, by our tests."], "values": {"host_band_gap_eV": 4.87, "stable_charges": [1, 0], "transition_levels": [{"charges": "+1/0", "above_valence_band_eV": 4.83, "below_conduction_band_eV": 0.04, "kind": "shallow donor"}]}, "structure": {"cell": {"a": 3.143, "c": 5.093}, "sites": [["Ga", "1a", 0, 0, 0], ["Al", "1b", "1/3", "2/3", 0.498], ["N", "1a", 0, 0, 0.3851], ["N", "1b", "1/3", "2/3", 0.8698]], "relaxed_in": "r²SCAN", "starting_structure": "a calculated one from the Materials Project"}, "ground_state": {"method": "r²SCAN", "program": "our DFT code", "energy_above_hull_meV_per_atom": 8, "magnetic_order": "none"}, "notes_on_the_results": {"notes": ["VASP then ran DD-RSH-CAM on three of the defect's structures and on the perfect cell, with the atoms held. Those are the states that were stable in r²SCAN or might become so, and the hybrid hasn't tested any other charge. The valence-band top is the perfect cell's highest level, moved by r²SCAN's step from its k-point to the true top, and the gap of 4.9 eV is DD-RSH-CAM's by our DFT code. DD-RSH-CAM's share of exact exchange falls from 100% at short range to 21% at long range, which is the inverse of the crystal's electronic permittivity, and is half way between at 0.3 Å.", "As the Fermi level rises through the gap, the defect's charge goes from +1 to 0. (+1/0) is shallow: no deeper state of its electron was found, and a hydrogen-like model with a calculated band mass of 0.25 free-electron masses binds it by roughly 0.043 eV. No negative state was found to be stable in the gap.", "Counting from the valence-band top, the study from r²SCAN's energies, in HSE06's gap of 4.2 eV, has (+1/0) shallow, about 0.043 eV from the conduction-band bottom by a hydrogen-like model.", "At a charge of +1, it has 4 N at 1.79 Å, where Al had 4 N at 1.90 Å.", "In DD-RSH-CAM some of the charge is in a band at a charge of 0, so that state is left out.", "These further numbers aren't settled. A state at a charge of 0 isn't counted, since some of the charge is in a band. If it is counted, then by DD-RSH-CAM's own states, at +1, 0 and −1, (+1/0) lies 0.33 eV inside the conduction band. The energy of so spread an electron depends on the cell. At its one k-point, the perfect crystal's lowest empty level lies 1.05 eV above the conduction-band bottom, and the electron gains up to 0.43 eV by exchange with itself."]}, "run_times": {"this_property": ["Our DFT code, r²SCAN DFPT permittivity and Born charges with their ground state (4 atoms, 243 k-points, further k-points of its own for the field's response): 9 s on 4 vCPUs (Intel Xeon 6975P-C).", "Our DFT code, RPA@r²SCAN dielectric matrix at one q-point with its ground state (4 atoms, 18 k-points, 391 empty bands, 150 eV screening cutoff): 3 s on 4 vCPUs (AMD EPYC).", "Our DFT code, DD-RSH-CAM single point (4 atoms, 144 k-points): 6 s on 16 vCPUs (Intel Xeon).", "Our DFT code, r²SCAN single point (4 atoms, 243 k-points): 3 s on 4 vCPUs (AMD EPYC 9R45).", "Our DFT code, HSE06 single point (4 atoms, 144 k-points): 5 s on 16 vCPUs (AMD EPYC).", "Our DFT code, r²SCAN single point with band energies (4 atoms, 450 k-points, bands at 4 k-points): 4 s on 4 vCPUs (AMD EPYC).", "Our DFT code, r²SCAN DFPT Γ-point phonons, permittivity and Born charges with their ground state (4 atoms, 243 k-points, further k-points of its own for the field's response): 25 s on 4 vCPUs (Intel Xeon Platinum 8259CL).", "pydefect, finite-size charge corrections, 14 runs: 2 to 3 s each on 4 vCPUs, summing to 31 s.", "Its runs, timed or not, include those on the perfect crystal, and the semilocal search for the defect's structures."]}}